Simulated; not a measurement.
{"formula": "FeAuI4", "space_group": "I-4", "property": "refractive index and optical absorption", "method": {"name": "r²SCAN+U+rVV10 by independent particles, moved to HSE06's gap, without excitons, local fields, phonons or spin–orbit coupling", "program": "dft", "known_error": "We have no test on magnets, and in our tests on 54 other crystals with direct gaps over 1.2 eV, it missed the refractive index measured below the gap by 3% on average."}, "notes": ["In a magnet one shift for all transitions is crude, and those within an ion's own shell, which colour many such crystals, are missing. If p, d or f levels of Au and I form a band edge, spin–orbit coupling mixes them, which can brighten a weak or forbidden transition, though not one that parity forbids.", "Spin–orbit coupling, which is left out, narrows the band gap by an estimated 0.24 eV, and may move the onsets by as much.", "The onsets share the error of HSE06's gap. In our tests on 44 magnetic insulators of 3d metals, HSE06 missed the measured gap, mostly an edge of absorption, by 0.7 eV on average, and was usually too wide.", "The remaining notes are on the crystal's structure and ground state.", "In our tests on five chlorides and bromides, the gap in r²SCAN with a U was up to 1.5 eV too narrow.", "With spin–orbit coupling a gap in r²SCAN+U+rVV10 is usually too narrow, so it needn't be nearer the real one than the gap without.", "r²SCAN+U+rVV10 can choose the wrong magnetic order, or give one to a crystal that really has none."], "structure": {"cell": {"a": 6.129, "c": 11.67}, "sites": [["Fe", "2a", 0, 0, 0], ["Au", "2c", 0, 0.5, 0.25], ["I", "8g", 0.2287, 0.2643, 0.8784]], "relaxed_in": "r²SCAN+U+rVV10 (U = 2.5 eV on Fe)", "starting_structure": "a calculated one, made by putting other elements into a structure from the Materials Project or the Crystallography Open Database and relaxing it with the learned potential PET-OMat"}, "values": {"refractive_index_at_long_wavelengths": 2.53, "electronic_permittivity": 6.39, "refractive_index_at_589_nm": 4.05, "refractive_index_at_589_nm_by_polarisation": {"across c": 3.73, "along c": 4.63}, "birefringence_at_long_wavelengths": 0.08, "birefringence_at_589_nm": 0.899, "abbe_number": null, "onset_of_direct_absorption_at_1_per_μm_eV": 1.88, "onset_above_band_gap_eV": 0.1, "onset_of_direct_absorption_at_10_per_μm_eV": 2.01, "direct_absorption_at_589_nm_per_μm": 29, "efficiency_of_an_ideal_solar_cell_0.5_μm_thick_by_direct_absorption_percent": 24.1}, "ground_state": {"method": "r²SCAN+U+rVV10", "program": "dft", "energy_above_hull_meV_per_atom": 104, "magnetic_order": "antiferromagnetic"}, "notes_on_the_results": {"notes": ["Every transition is moved up by 0.77 eV, which makes the least direct gap 1.83 eV, as in HSE06. The band gap in HSE06 is 1.78 eV, and without phonons nothing is absorbed between the two.", "The transition across r²SCAN+U+rVV10's least direct gap is weak: its Kane energy 2|p|²/m is 0.02 eV, as a mean over polarisations (0.00 across c and 0.06 along c). The first transition at that point whose mean Kane energy is 1 eV or more lies 2.41 eV higher.", "The polarisations' onsets lie close together: their spread, from where one reaches 1 per μm to where all do, is 0.03 eV.", "Up to 9 eV, the mean ε₂, smoothed by 0.1 eV, has peaks of 10 at 2.2 eV, 6.7 at 2.6 eV, 4.4 at 4.7 eV and 6.9 at 8.1 eV.", "Light of 589 nm lies above the direct gap, so the index there is the real part of a complex one, which we haven't tested and which can change fast with the wavelength. The mean index doesn't rise from 656 nm to 486, where it is 3.44 and 2.72, so it has no Abbe number.", "Sunlight (AM1.5G) offers 20.2 mA/cm² above the band gap of 1.78 eV, of which a film 500 nm thick on a mirror, with no reflection at its front, absorbs 17.7 by direct transitions. With only the radiative loss of a perfect absorber with that gap, a film's efficiency would be 24.1%."]}, "run_times": {"this_property": ["HSE06 single point with band energies (12 atoms, 18 k-points, bands at 4 k-points, spin-polarised): 49 s on 16 vCPUs (Intel Xeon).", "r²SCAN+U+rVV10 single point with independent-particle optics (12 atoms, 100 k-points, 50-point k-mesh for the optics, 188 bands, k·p interpolation between the k-points, spin-polarised): 76 s on 16 vCPUs (Intel Xeon).", "r²SCAN+U+rVV10 single point with independent-particle optics (12 atoms, 100 k-points, 1 k-point for the optics, 31 empty bands, spin-polarised): 35 s on 16 vCPUs (AMD EPYC).", "Together these used 43 vCPU-minutes."]}}